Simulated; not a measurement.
{"formula": "BaSrZn2O2Te2", "space_group": "P3m1", "property": "Seebeck coefficient against doping and temperature", "of": {"carriers": "holes"}, "method": {"name": "Boltzmann equation at a constant relaxation time, on r²SCAN's bands with spin–orbit coupling", "program": "The DFT code and BoltzTraP2 26.3.1", "known_error": "In our only tests with gaps over 1 eV in r²SCAN, on three oxides and TiCoSb, whose gaps reach 2.2 eV, it fell short of all 14 measured coefficients, typically by a third. Our checks add no k-points between the lines that a note describes, so a value can occasionally be off by several times what they show, above all where many bands cross near an edge, as in a supercell."}, "notes": ["Each mass is that of one parabolic band with as many holes and the same conductivity or Seebeck coefficient.", "While one sign of carrier conducts, the coefficient depends on how the relaxation time changes with energy, and not on its length. The second set of values has scattering in proportion to the density of states, which in doped crystals missed measurements by more, nearly always falling short, and sometimes had the wrong sign.", "The highest power factor is sought among the dopings of 10¹⁷ to 10²¹ per cm³ that give the coefficient the carriers' own sign, and leave the Fermi level within 0.5 eV of the gap.", "Doping only moves the Fermi level in the static crystal's bands, which is crude at 10²¹ per cm³. Phonon drag and polarons are left out, and whether the crystal can be so doped or so heated isn't calculated.", "The remaining notes are on the crystal's structure and ground state.", "The gap in r²SCAN is typically 20 to 30% too narrow, by our tests.", "With spin–orbit coupling a gap in r²SCAN is usually too narrow, so it needn't be nearer the real one than the gap without."], "caution": "Some of these results are doubtful; see the notes after them.", "structure": {"cell": {"a": 4.253, "c": 12.599}, "sites": [["Ba", "1a", 0, 0, 0], ["Sr", "1b", "1/3", "2/3", 0.5003], ["Zn", "1c", "2/3", "1/3", 0.3066], ["Zn", "1c", "2/3", "1/3", 0.7916], ["O", "1c", "2/3", "1/3", 0.4566], ["O", "1c", "2/3", "1/3", 0.942], ["Te", "1a", 0, 0, 0.7074], ["Te", "1b", "1/3", "2/3", 0.222]], "relaxed_in": "r²SCAN", "starting_structure": "a calculated one from the Open Quantum Materials Database"}, "values": {"net_doping_per_cm3": [1e+18, 1e+19, 1e+20, 1e+21], "seebeck_coefficient_microvolt_per_K": {"300 K": [429, 238, 88, 22], "600 K": [525, 329, 149, 48], "900 K": [581, 384, 196, 75]}, "seebeck_coefficient_with_scattering_by_density_of_states_microvolt_per_K": {"300 K": [369, 180, 44, -2], "600 K": [462, 266, 94, 3], "900 K": [517, 320, 135, 14]}, "seebeck_coefficient_by_axis_microvolt_per_K": {"a": {"300 K": [430, 238, 89, 22], "600 K": [526, 330, 149, 47], "900 K": [581, 384, 196, 74]}, "c": {"300 K": [397, 206, 66, 49], "600 K": [498, 303, 135, 81], "900 K": [573, 377, 200, 106]}}, "conductivity_over_relaxation_time_1e18_per_ohm_m_s": {"300 K": [0.075, 0.73, 6.1, 27], "600 K": [0.061, 0.6, 5.3, 27], "900 K": [0.051, 0.5, 4.6, 27]}, "conductivity_over_relaxation_time_by_axis_1e18_per_ohm_m_s": {"a": {"300 K": [0.11, 1.1, 9.0, 40], "600 K": [0.09, 0.89, 7.8, 40], "900 K": [0.075, 0.74, 6.7, 40]}, "c": {"300 K": [0.0045, 0.041, 0.25, 1.4], "600 K": [0.0028, 0.027, 0.21, 1.4], "900 K": [0.0022, 0.021, 0.18, 1.4]}}, "fermi_level_below_the_valence_band_top_eV": {"300 K": [-0.06, 0.0, 0.11, 0.4], "600 K": [-0.19, -0.07, 0.08, 0.39], "900 K": [-0.34, -0.16, 0.04, 0.37]}, "conductivity_mass_in_electron_masses": {"300 K": [0.38, 0.39, 0.46, 1.0], "600 K": [0.46, 0.47, 0.53, 1.0], "900 K": [0.56, 0.56, 0.62, 1.0]}, "seebeck_mass_in_electron_masses": {"300 K": [0.61, 0.61, 0.67, 0.73], "600 K": [0.64, 0.64, 0.65, 0.8], "900 K": [0.66, 0.66, 0.67, 0.86]}, "highest_power_factor_over_relaxation_time_1e10_W_per_m_K2_s": {"300 K": 5.3, "600 K": 12, "900 K": 18}, "doping_at_that_power_factor_per_cm3": {"300 K": 5e+19, "600 K": 9e+19, "900 K": 2e+20}, "seebeck_coefficient_at_that_power_factor_microvolt_per_K": {"300 K": 130, "600 K": 160, "900 K": 165}, "gap_of_these_bands_eV": 2.29}, "ground_state": {"method": "r²SCAN", "program": "dft", "energy_above_hull_meV_per_atom": 29, "magnetic_order": "none"}, "notes_on_the_results": {"notes": ["The bands have a gap of 2.29 eV, against a gap of 2.54 eV without spin–orbit coupling.", "The sums count the calculated bands' states within 1.2 eV of the band edges, with BoltzTraP2's limit on the Fermi function's argument (fd._FD_XMAX) set to 60. For the second set, our script finds the mean squared velocity at each energy in bins of 0.005 meV, on up to eight randomly shifted k-meshes.", "BoltzTraP2 interpolated the bands from 921 k-points that symmetry leaves distinct, and misses further points near the edges by about 1 meV. The crystal's lattice planes lie up to 12.6 Å apart, so each k-point near a band edge was put on a line of 16 across the zone, at right angles to those planes. As a check, the sums were repeated with lines of half as many, and with a Fourier series that is smoother from one line to the next, each time with other random shifts. That changes the given tables of Seebeck coefficients and conductivities by 1% or less, with a coefficient's size taken as at least 86 μV/K and at most 500.", "The values without an axis are for grains of all orientations side by side. It can conduct under 5% as well along c as it does at best, so the coefficient there is of little use."]}, "run_times": {"this_property": ["r²SCAN+SOC single point with band energies, 3 runs (8 atoms, 54 k-points): from 16 s (bands at 27 k-points) to 43 s (bands at 71 k-points) on 16 vCPUs (Intel Xeon), summing to 88 s.", "r²SCAN+SOC single point with band energies (8 atoms, 54 k-points, bands at 12 k-points): 35 s on 4 vCPUs (Intel Xeon).", "r²SCAN+SOC single point with band energies, 4 runs (8 atoms, 54 k-points): from 2.6 min to 6.9 min (both of those: bands at 197 k-points) on 4 vCPUs (Intel Xeon), summing to 18 min.", "BoltzTraP2, band interpolation and Boltzmann transport, 3 runs (8 atoms, 16 bands): from 41 s to 60 s (both of those: 921 irreducible k-points) on 4 vCPUs (Intel Xeon), summing to 2.4 min.", "Together these used 1.8 vCPU-hours."]}}